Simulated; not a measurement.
{"formula": "InTe", "space_group": "R3m", "property": "point defect", "of": {"defect": "O on Te's site", "site": ["Te", "3a", 0, 0, 0.2816]}, "method": {"name": "r²SCAN+rVV10 supercell at one k-point, searched from several starting structures in PBEsol, corrected for its size, and set against HSE06's band edges", "program": "VASP 6.6.1, with our DFT code for the band edges and the permittivity, and pydefect 0.10.1 for the correction"}, "notes": ["Charges from +2 to −2 were calculated, in a supercell of 48 atoms whose images lie 12.6 Å apart. There, at one mean-value k-point, away from Γ, VASP relaxed 16 defect structures with PBEsol, and then, with r²SCAN+rVV10, the best at each charge that the defect held. A relaxation stops, often at its first step in the second functional, once it is predicted to gain under 4 meV more in the first or 8 meV in the second, and that gain is counted. One that runs out of steps may have up to 50 meV left. The size correction (after Kumagai and Oba) uses a static permittivity of 8.7 to 11.7 by axis. Of two sites it is on the one that is lowest at a charge of 0, by 0.00 eV in PBEsol. Its other charges were started only there, and on another site its levels may differ.", "O₂ is taken as no richer than at 1000 K and 1 bar, and all else is at 0 K.", "The remaining notes are on the crystal's structure and ground state.", "Without spin–orbit coupling, a narrow gap in r²SCAN+rVV10 of a compound of Sb, Te, Hg or Tl can be too wide as well as too narrow."], "caution": "Some of these results are doubtful; see the notes after them.", "values": {"host_band_gap_eV": 1.02, "stable_charges": [0], "transition_levels": [], "formation_energy_with_fermi_level_at_valence_band_top_eV": {"0": 1.2, "-1": 2.37, "-2": 3.37}, "formation_energy_with_fermi_level_in_mid_gap_eV": 1.2, "growth_for_these_energies": {"favours_the_defect": "most", "chemical_potentials_from_elements_at_0_K_eV": {"O": -3.18, "Te": -0.87}, "in_equilibrium_with": ["solid In₄Te₃ from the Materials Project", "solid In₂O₃ from the Materials Project"]}}, "structure": {"cell": {"a": 4.312, "c": 26.659}, "sites": [["In", "3a", 0, 0, 0], ["In", "3a", 0, 0, 0.1042], ["Te", "3a", 0, 0, 0.2816], ["Te", "3a", 0, 0, 0.4894]], "relaxed_in": "r²SCAN+rVV10", "starting_structure": "a calculated one from the Open Quantum Materials Database"}, "ground_state": {"method": "r²SCAN+rVV10", "program": "our DFT code", "energy_above_hull_meV_per_atom": 0, "magnetic_order": "none"}, "notes_on_the_results": {"notes": ["Aligned by the mean electrostatic potential, HSE06's valence-band top lies 0.15 eV below r²SCAN+rVV10's, and its conduction-band bottom 0.16 eV above r²SCAN+rVV10's, whose gap is 0.70 eV with the supercell's settings. These values leave out spin–orbit coupling, which narrows the ground state's gap by 0.10 eV. Unless it is said below, a deep level stays put while those edges move, so its depth changes by that edge's shift.", "The defect is neutral at every Fermi level, with no level in the gap. No negative state was found to be stable in the gap (though the crossing (0/−2) lies only 0.07 eV inside the conduction band).", "At a charge of 0, it has 3 In at 2.18 Å, where Te had 3 In at 2.85 Å, and lies 0.9 Å off the site.", "At a charge of −2 it or the atoms near it can rearrange, but the best such structure that was found misses being stable by 0.14 eV where it comes nearest: it has 3 In at 2.11 to 2.26 Å, where Te had 3 In at 2.85 Å, and lies 0.9 Å off the site, and one In atom has moved 0.9 Å towards the defect's site.", "At a charge of −1, where it isn't stable, the last carriers may be the band's own, which only so small a cell holds near the defect. An electron that might trap itself beside it wasn't sought. Only the nearest neighbours are listed, so longer bonds may be left out."], "on_the_method": {"known_error": "This sort of defect wasn't checked systematically, but donors' levels deeper than 0.1 eV were 0.4 eV from measured ones on average, and anion vacancies' 0.6 eV; formation energies were 0.5 eV off for Schottky and Frenkel pairs, nearly all in halides, and a like calculation of neutral oxygen vacancies was 0.8 eV off."}}, "run_times": {"this_property": ["Our DFT code, r²SCAN single point, 2 runs (4 atoms): 6 s (81 k-points) and 9 s (338 k-points) on 4 vCPUs (AMD EPYC).", "Our DFT code, r²SCAN single point with band energies, 2 runs (4 atoms, 196 k-points): 8 s (bands at 9 k-points) and 13 s (bands at 88 k-points) on 4 vCPUs (AMD EPYC).", "Our DFT code, HSE06 single point with band energies (4 atoms, 100 k-points, bands at 2 k-points): 32 s on 16 vCPUs (AMD EPYC).", "Our DFT code, r²SCAN single point with band energies (4 atoms, 196 k-points, bands at 4 k-points): 9 s on 4 vCPUs (Intel Xeon).", "Our DFT code, r²SCAN DFPT Γ-point phonons, permittivity and Born charges with their ground state (4 atoms, 338 k-points, further k-points of its own for the field's response): 52 s on 16 vCPUs (AMD EPYC).", "pydefect, finite-size charge corrections, 14 runs: 2 to 3 s each on 4 vCPUs (AMD EPYC), summing to 38 s.", "Its runs, timed or not, include those on the perfect crystal, and any on an element, but not those behind its hull of competing phases."]}}